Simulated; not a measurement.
{"molecule": "SbCl3(NH3)", "what": "The cross section and rate for the ionisation of amminetrichloroantimony by electrons, with its polarisability, in the gas", "formula": "H3Cl3NSb", "ligands": {"NH3": "ammine"}, "about": "Each species is calculated as one molecule in vacuum, in its lowest form found. Molecules are chosen to fill series, and some have never been made.", "series": ["The ions of MCl3(NH3), in the gas", "The ions of SbCl3L (L neutral), in the gas"], "method": {"structure": "The lowest form found of the neutral, a singlet, from starts that the learned potential OrbMol-v2 proposed. It was relaxed in ωB97X-D3(BJ), in PySCF.", "cross_section": "The binary-encounter-Bethe (BEB) model of Kim and Rudd (Phys. Rev. A 50, 3954), a formula with no fitted constant, on the binding and kinetic energies of Hartree–Fock orbitals from PySCF 2.15.1. Those are in def2-TZVP. The level with the largest share (91%) of the orbital that ωB97X-D3(BJ)'s ion lacks is moved to ωB97M-V's vertical ionisation energy, as is any that lies above that, and the others keep Hartree–Fock's energies, which are often too deep. The rates depend strongly on those levels, so they're rougher than the peak. It's the total over all the ions that a collision gives, but leaves out excitation followed by autoionisation. Orbitals of like energies are listed together. Atoms beyond Ne have that basis uncontracted, and SBKJC core potentials, after Huo and Kim (Chem. Phys. Lett. 319, 576). Ionisation from those cores is left out.", "on_G₀W₀'s_levels": "The same sum, on ωB97X-D3(BJ)'s orbitals in that basis, with their binding energies from PySCF's G₀W₀ (density-fitted, by analytic continuation), and with no level moved. Each estimates a band of the photoelectron spectrum, without spin–orbit coupling, though beyond about 20 eV a real band often breaks up into satellites. Levels that DFT puts deeper than 40 eV only keep DFT's energies, and are marked so. A level's make-up is Löwdin's, in the free atoms' orbitals.", "dipole_and_polarisability": "ωB97M-V without its VV10 term, in PySCF, with all electrons in x2c-TZVPPall and diffuse functions. The polarisability is the electronic part alone, from the dipole in small static fields."}, "checks_against_measurements": ["On 13 measured peak cross sections of main-group molecules (etchants, CO2 and halides of Si, Ga, Ge and Sn), BEB on Hartree–Fock's levels is off by a mean of 1.54 Å² (20.6%), and it misses the limits that were set beforehand (20% in values, 50% in their differences, and 85% of those with the right sign). Its mean signed error is -9.8%, and its largest is 3.71 Å². Its differences between related molecules are 38% off, and 10 of the 11 that are clearly not zero have the right sign. On those 13, BEB on G₀W₀'s levels is off by 22.7%, and misses the limits too. On 7 more (alcohols, oxides of nitrogen and C2H2), which are too few to judge, the two are off by 12.5% and 20.6%, or 16.1% and 19.5% with a rough value for SiMe4.", "The rates, and the cross sections away from the peak, aren't checked.", "On 240 measured photoelectron bands up to 20 eV, of 50 small closed-shell molecules with no metal (matched in order), G₀W₀ is off by a mean of 0.24 eV (1.6%) and at most 1.0 eV, which passes the limit of 3% that was set beforehand. On 58 measured first bands of closed shells, many with heavy atoms, G₀W₀ is off by a mean of 0.15 eV (1.3%) and at most 0.5 eV, which passes the limit of 3% that was set beforehand. Radicals' aren't checked.", "On 16 measured polarisabilities (of hydrides, halides, three metallocenes and OsO4), ωB97M-V is off by a mean of 0.31 Å³ (3.6%), which passes the limit of 6% that was set beforehand, as do its trends. It had no case like this one, so this counts as unchecked."], "vertical_ionisation_energy_eV": {"ωB97M-V": 9.75, "PBE0-D3(BJ)": 9.57, "r²SCAN-D4": 9.42, "B2GP-PLYP-D3(BJ)": 9.7, "CCSD(T)": 9.75}, "Hartree–Fock_orbitals_[binding_eV,kinetic_eV,electrons]": [[10.2, 21.9, 2, "moved to the ionisation energy"], [11.8, 24.2, 4], [12.3, 24.0, 2], [12.8, 27.2, 4], [12.9, 22.4, 2], [13.9, 19.7, 2], [14.5, 20.2, 2], [15.0, 26.5, 2], [18.8, 35.6, 4], [19.6, 14.2, 2], [28.9, 14.6, 4], [30.0, 12.9, 2], [32.7, 48.5, 2], [424.5, 601.9, 2]], "BEB_cross_section_Å²": {"10 eV": 0.0424, "12 eV": 0.437, "15 eV": 2.46, "20 eV": 6.41, "30 eV": 11.7, "50 eV": 15.8, "70 eV": 16.4, "100 eV": 15.7, "200 eV": 12.1, "500 eV": 6.89, "1000 eV": 4.12}, "its_peak": {"eV": 68, "Å²": 16.4}, "BEB_rate_coefficient_for_Maxwellian_electrons_m³_per_s": {"kT = 2 eV": {"value": 3.7e-16, "with_the_methods'_highest_and_lowest_ionisation_energies": [3.7e-16, 4.1e-16]}, "kT = 3 eV": {"value": 3.3e-15, "with_the_methods'_highest_and_lowest_ionisation_energies": [3.3e-15, 3.5e-15]}, "kT = 5 eV": {"value": 2.2e-14, "with_the_methods'_highest_and_lowest_ionisation_energies": [2.2e-14, 2.3e-14]}, "kT = 10 eV": {"value": 1.2e-13, "with_the_methods'_highest_and_lowest_ionisation_energies": [1.2e-13, 1.2e-13]}}, "on_G₀W₀'s_levels": {"G₀W₀_levels_[binding_eV,kinetic_eV,electrons,make-up]": [[9.9, 24.4, 2, "48% Cl 3p, 20% Sb 5s"], [11.0, 24.4, 4, "98% Cl 3p"], [11.5, 24.2, 2, "99% Cl 3p"], [11.6, 31.5, 2, "64% Cl 3p, 31% N 2p"], [11.9, 23.5, 4, "94% Cl 3p"], [12.9, 19.2, 2, "70% Cl 3p, 20% Sb 5p"], [13.6, 20.1, 2, "77% Cl 3p"], [13.8, 24.4, 2, "45% Cl 3p, 30% N 2p"], [17.8, 36.4, 4, "65% N 2p, 32% H 1s"], [17.9, 14.0, 2, "48% Sb 5s, 30% Cl 3p"], [24.0, 14.7, 2, "91% Cl 3s"], [24.6, 14.7, 2, "91% Cl 3s"], [25.4, 12.8, 2, "76% Cl 3s"], [28.8, 49.0, 2, "59% N 2s, 35% H 1s"], [393.2, 601.4, 2, "100% N 1s", "DFT's"]], "BEB_cross_section_Å²": {"10 eV": 0.0181, "12 eV": 0.696, "15 eV": 3.48, "20 eV": 7.96, "30 eV": 13.8, "50 eV": 18.1, "70 eV": 18.6, "100 eV": 17.6, "200 eV": 13.3, "500 eV": 7.55, "1000 eV": 4.51}, "its_peak": {"eV": 66, "Å²": 18.6}, "BEB_rate_coefficient_for_Maxwellian_electrons_m³_per_s": {"kT = 2 eV": 5e-16, "kT = 3 eV": 4.3e-15, "kT = 5 eV": 2.8e-14, "kT = 10 eV": 1.4e-13}, "agreement": "Its first level, at 9.88 eV, is 1% above ωB97M-V's vertical ionisation energy without its spin–orbit shift. Its peak is 13% above that on Hartree–Fock's levels, and its rate at kT = 3 eV is 31% above theirs."}, "in_ωB97M-V": {"dipole_moment_D": 5.91, "mean_polarisability_Å³": 14.9}, "atoms_in_ωB97X-D3(BJ)_Å": "Sb 0.000 0.000 0.000; Cl -1.512 -1.793 -0.309; Cl -1.486 1.581 -0.873; Cl -0.541 0.244 2.263; N 1.187 2.303 0.634; H 1.961 2.211 1.283; H 1.492 2.855 -0.160; H 0.445 2.812 1.103", "run_times": ["ωB97X-D3(BJ) relaxations of a neutral species, with its vibrations, and its single points in four functionals and with spin–orbit coupling, and its ions at that structure, its Hartree–Fock orbitals and its dipole in small fields, in PySCF (8 atoms): 435 s on 8 vCPUs (Intel Xeon).", "ωB97X-D3(BJ) single points of a neutral and its cation, with the neutral's Hartree–Fock orbitals and G0W0 levels, in PySCF (8 atoms): 93 s on 4 vCPUs (AMD EPYC)."]}